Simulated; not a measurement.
{"formula": "ZnSe", "space_group": "Fm-3m", "property": "Seebeck coefficient against doping and temperature", "of": {"carriers": "electrons"}, "method": {"name": "Boltzmann equation at a constant relaxation time, on HSE06's bands with spin–orbit coupling, as our own script fitted them to its levels and r²SCAN's", "program": "The DFT code and BoltzTraP2 26.3.1", "known_error": "In our tests on five undoped semimetals at 300 K, it had the wrong sign in two, and missed the measured coefficients by 8 to 79 μV/K, while it gave another, Fe₂VAl, a false gap of about 1 eV. In later tests with the DFT code on ScAs and WSi₂, whose bands overlap by over 1 eV, it had the right signs, and missed their small coefficients by up to 7 μV/K. Our only test on a doped crystal whose bands overlap by over 0.1 eV in r²SCAN was Cu₃SbSe₄, which is really a semiconductor, and there it missed measured coefficients by up to 370 μV/K."}, "notes": ["BoltzTraP2 interpolated the bands from 688 k-points that symmetry leaves distinct, and misses further points near the edges by about 1 meV.", "Each mass is that of one parabolic band with as many electrons and the same conductivity or Seebeck coefficient. Those are of the electrons alone, and count the undoped crystal's own among them.", "While one sign of carrier conducts, the coefficient depends on how the relaxation time changes with energy, and not on its length. The second set of values has scattering in proportion to the density of states, which in doped crystals missed measurements by more, nearly always falling short, and sometimes had the wrong sign. Among undoped semimetals it had the measured sign in CoSi, NbP, NbAs, TaAs and ScAs, but on r²SCAN's bands not in Fe₂VAl.", "Doping only moves the Fermi level in the static crystal's bands, which is crude at 10²¹ per cm³. Phonon drag and polarons are left out, and whether the crystal can be so doped or so heated isn't calculated."], "caution": "Some of these results are doubtful; see the notes after them.", "values": {"net_doping_per_cm3": [1e+18, 1e+19, 1e+20, 1e+21], "seebeck_coefficient_microvolt_per_K": {"300 K": [46, 44, 22, null], "600 K": [47, 45, 24, null], "900 K": [40, 38, 22, null]}, "seebeck_coefficient_with_scattering_by_density_of_states_microvolt_per_K": {"300 K": [-106, -104, -82, null], "600 K": [-76, -75, -64, null], "900 K": [-67, -66, -60, null]}, "conductivity_over_relaxation_time_1e18_per_ohm_m_s": {"300 K": [39, 38, 36, null], "600 K": [49, 49, 47, null], "900 K": [61, 61, 60, null]}, "undoped_seebeck_coefficient_microvolt_per_K": {"300 K": 46, "600 K": 48, "900 K": 40}, "undoped_seebeck_coefficient_with_scattering_by_density_of_states_microvolt_per_K": {"300 K": -106, "600 K": -77, "900 K": -67}, "undoped_conductivity_over_relaxation_time_1e18_per_ohm_m_s": {"300 K": 39, "600 K": 49, "900 K": 61}, "undoped_carriers_of_each_sign_per_cm3": {"300 K": 1.7e+20, "600 K": 2.3e+20, "900 K": 3e+20}, "fermi_level_above_the_conduction_band_bottom_eV": {"300 K": [0.29, 0.29, 0.31, null], "600 K": [0.33, 0.34, 0.36, null], "900 K": [0.39, 0.39, 0.41, null]}, "conductivity_mass_in_electron_masses": {"300 K": [0.18, 0.18, 0.18, null], "600 K": [0.19, 0.19, 0.19, null], "900 K": [0.2, 0.2, 0.2, null]}, "seebeck_mass_in_electron_masses": {"300 K": [0.38, 0.38, 0.38, null], "600 K": [0.39, 0.39, 0.39, null], "900 K": [0.39, 0.39, 0.39, null]}, "highest_power_factor_over_relaxation_time_1e10_W_per_m_K2_s": {"300 K": 2.7, "600 K": 8.8, "900 K": 17}, "doping_at_that_power_factor_per_cm3": {"300 K": 4e+20, "600 K": 6e+20, "900 K": 9e+20}, "seebeck_coefficient_at_that_power_factor_microvolt_per_K": {"300 K": -23, "600 K": -34, "900 K": -40}, "overlap_of_these_bands_eV": 0.29}, "structure": {"cell": {"a": 5.316}, "sites": [["Zn", "4a", 0, 0, 0], ["Se", "4b", 0.5, 0.5, 0.5]], "relaxed_in": "r²SCAN", "starting_structure": "a calculated one from the Materials Cloud three-dimensional crystals database, as copied in the data set Massive Atomic Diversity"}, "ground_state": {"method": "r²SCAN", "program": "dft", "energy_above_hull_meV_per_atom": 319, "magnetic_order": "none"}, "notes_on_the_results": {"notes": ["The bands are r²SCAN's, corrected by a fit to HSE06's own levels at 64 k-points. Near the edges the fit misses a point that is left out of it by about 2 meV, on average.", "The bands have an overlap of 0.29 eV, against an overlap of 0.65 eV in r²SCAN with spin–orbit coupling. A narrow gap or an overlap can change much with the method, and these results with it.", "Within 0.3 eV of their bottom, the conduction bands have minima at X (3 valleys). Valleys with a barrier of under 15 meV between them count as one.", "If the real crystal has a gap, even HSE06 may leave it too narrow or closed, since the structure was relaxed without one, which can move the bonds that set it.", "The undoped crystal's own electrons and holes change the coefficient by 10 μV/K or more up to 10²⁰ per cm³ at 300 K, up to 10²⁰ at 600 K and up to 10²⁰ at 900 K, and the second set's often at heavier doping and lower temperature too. Those values, of which some even have their sign reversed, hang on the overlap, and on giving electrons and holes the same relaxation time.", "The undoped values hang on the overlap, and the coefficient above all on the assumption that electrons and holes have the same relaxation time. At 300, 600 and 900 K the two sets disagree even in its sign, so the bands alone don't settle it.", "A null Seebeck coefficient at one doping is where the Fermi level would lie over 0.5 eV beyond the overlap, which wasn't calculated.", "The highest power factor is sought among the dopings of 10¹⁷ to 10²¹ per cm³ that give the coefficient the carriers' own sign, and leave the Fermi level within 0.5 eV of the overlap. At 300, 600 and 900 K its coefficient is under 100 μV/K in size, so the carriers' own conduction of heat would leave a poor thermoelectric.", "The remaining notes are on the crystal's structure and ground state.", "The crystal lies 319 meV per atom above another structure of this formula, a measured one (COD 9008857) in space group F-43m."]}, "run_times": {"this_property": ["r²SCAN+SOC single point with band energies, 8 runs (2 atoms, 11×11×11 k-mesh): from 8 s (bands at 16 k-points) to 19 s (bands at 256 k-points) on 4 vCPUs (AMD EPYC), summing to 96 s.", "Gaussian-process model of a hybrid's correction to the bands, 3 runs: 2 to 3 s each on 4 vCPUs (AMD EPYC), summing to 8 s.", "HSE06+SOC single point with band energies, 2 runs (2 atoms, 6×6×6 k-mesh, light settings): 16 s (bands at 20 k-points) and 18 s (bands at 28 k-points) on 16 vCPUs (AMD EPYC).", "BoltzTraP2, band interpolation and Boltzmann transport (2 atoms, 4 bands, 688 irreducible k-points): 47 s on 4 vCPUs (AMD EPYC).", "BoltzTraP2, band interpolation and search for valleys (2 atoms, 4 bands, 688 irreducible k-points): 44 s on 4 vCPUs (AMD EPYC).", "Together these used 22 vCPU-minutes."]}}